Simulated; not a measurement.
{"formula": "Cs3Li2PuBr8", "space_group": "P-3m1", "property": "magnetic ground state among collinear orders", "method": {"name": "r²SCAN+U (U = 1 eV on Pu)", "program": "dft", "known_error": "Our tests don't give its error for the magnetic order of a compound of Np or Pu, and it can choose the wrong order, or give one to a crystal that really has none."}, "notes": ["The moments are spins alone, and a site's is that within a sphere whose radius is about 0.4 of its atom's shortest bond.", "The values with spin–orbit coupling rest on a further run, with no atom moved and the spins started along c. All the others leave it out. A small change in an actinide's spin doesn't show that the coupling matters little.", "The moments on plutonium are the spins alone, without the orbital moment, which opposes the spin and is usually as large or larger. The real moments on plutonium, and their order, may be quite different, or they may vanish. With five 5f electrons plutonium's real moment is about 1 μB at most, and with six it is zero, so a larger spin here doesn't mean a larger real moment."], "caution": "Some of these results are doubtful; see the notes after them.", "values": {"magnetic_order": "ferromagnetic", "kind_of_order_is_decided_in_this_method": false, "net_moment_μB_per_formula_unit": 5.0, "magnetisation_T": 0.11, "site_moments_μB": {"Pu": 4.79}, "with_spin_orbit": {"sizes_of_spin_moments_μB": {"Pu": 4.63}, "net_spin_moment_μB_per_formula_unit": 4.86}, "without_it_on_the_same_k_points": {"sizes_of_spin_moments_μB": {"Pu": 4.79}, "net_spin_moment_μB_per_formula_unit": 5.0}, "list_of_orders": [{"order": "spins opposed in none of the Pu–Pu pairs at 7.84 Å and all at 10.16 Å", "energy_meV_per_magnetic_atom": -0.1}, {"order": "parallel spins", "energy_meV_per_magnetic_atom": 0}, {"order": "spins opposed in 2/3 of the Pu–Pu pairs at 7.84 Å and none at 10.16 Å", "energy_meV_per_magnetic_atom": 0.1}, {"order": "spins opposed in 2/3 of the Pu–Pu pairs at 7.84 Å and all at 10.16 Å", "energy_meV_per_magnetic_atom": 0.1}]}, "structure": {"cell": {"a": 7.841, "c": 10.161}, "sites": [["Cs", "1a", 0, 0, 0], ["Cs", "2d", "1/3", "2/3", 0.361], ["Li", "2d", "1/3", "2/3", 0.7983], ["Pu", "1b", 0, 0, 0.5], ["Br", "2d", "1/3", "2/3", 0.0284], ["Br", "6i", 0.1677, 0.8323, 0.6705]], "relaxed_in": "r²SCAN+U (U = 1 eV on Pu)", "starting_structure": "a calculated one from the Alexandria database"}, "ground_state": {"method": "r²SCAN+U", "program": "dft", "energy_above_hull_meV_per_atom": 61}, "notes_on_the_results": {"notes": ["By their coarse meshes of k-points, the list's energies can be several meV off.", "The magnetic order is undecided, since the lowest states are too close to rank with confidence. One of them has opposed spins and no net moment, and the values are for another. The spins lie 7.8 Å or more apart and hardly couple, so they would be paramagnetic at all but the lowest temperatures.", "This is the lowest state found from six collinear starts. The list's distances and energies, per Pu, are from rougher runs with fewer k-points, on the structure relaxed from parallel spins. With the full k-points, and relaxed only where that promised a gain, the best other state lies within 0.1 meV per Pu of it.", "The electrons with a U may settle in several states, and this is the lowest that a search found in this cell. The orbitals with a U have less symmetry than the starting structure, and the atoms were free to follow. A run that starts from free atoms' orbitals, with high parallel spins, ends instead in a metal. That lies 38 meV per atom above the lowest state that a search of the orbitals finds, with both on a starting guess that a learned potential had relaxed and DFT hadn't."]}}